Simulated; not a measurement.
{"formula": "Tl2Ru2O7", "space_group": "Fd-3m", "property": "magnetic ordering temperature, exchange couplings and magnons", "method": {"name": "r²SCAN linear response, with a classical Monte Carlo", "program": "The DFT code and UppASD 6.0.2", "known_error": "On insulators it came within a fifth of the measured ordering temperature for 10 of 16 in our first test, but within a quarter for only 3 of 11 in a second, where it gave 0.5 to 5 times the measured one."}, "notes": ["These values belong to the calculated collinear order, which may well not be the real one, and another order would have others.", "The spins are turned slightly, with all the electrons free to relax, and the energy is mapped on E = −Σ J e·e over pairs of unit vectors, so a positive J favours parallel spins.", "The response is on a k-mesh of 125 points, with 232 empty bands and a smearing of 0.05 eV.", "Moments on 4d and 5d elements, here Ru, often shrink when they're turned far, which this model leaves out. Of the insulators on which we first tested this response against measurement, only one had such spins.", "The Curie–Weiss temperature is much rougher than an ordering temperature, and can have the wrong sign where couplings compete.", "A coupling's neighbours are the number of such pairs that an atom of its first site has, on average.", "With the same couplings, quantum spins S would have mean-field and Curie–Weiss temperatures (S + 1)/S times as large as these classical ones.", "The values leave out spin–orbit coupling.", "The remaining notes are on the crystal's structure and ground state.", "The magnetic orders were compared without spin–orbit coupling, which is strong on Ru, and can change which is lowest.", "r²SCAN can choose the wrong magnetic order, or give one to a crystal that really has none."], "caution": "Some of these results are doubtful; see the notes after them.", "values": {"neel_temperature_K": 72, "mean_field_temperature_K": 147, "curie_weiss_temperature_K": -144, "model_keeps_the_order": true, "magnon_bandwidth_meV": 65, "mean_spins_with_what_they_induce_μB": {"Ru": 1.89}, "chief_couplings": [{"pair": "Ru–Ru", "distance_Å": 3.61, "neighbours": 6, "spins": "67% opposed", "J_meV": -11.2}, {"pair": "Ru–Ru", "distance_Å": 6.26, "neighbours": 4, "spins": "parallel", "J_meV": -1.4}, {"pair": "Ru–Ru", "distance_Å": 6.26, "neighbours": 8, "spins": "opposed", "J_meV": -0.7}, {"pair": "Ru–Ru", "distance_Å": 7.22, "neighbours": 12, "spins": "parallel", "J_meV": {"from": 1.2, "to": 2.0}}, {"pair": "Ru–Ru", "distance_Å": 8.08, "neighbours": 12, "spins": "67% opposed", "J_meV": 1.5}, {"pair": "Ru–Ru", "distance_Å": 9.56, "neighbours": 8, "spins": "opposed", "J_meV": 0.44}, {"pair": "Ru–Ru", "distance_Å": 9.56, "neighbours": 8, "spins": "parallel", "J_meV": 0.3}, {"pair": "Ru–Ru", "distance_Å": 9.56, "neighbours": 8, "spins": "opposed", "J_meV": 0.16}]}, "structure": {"origin_choice": 2, "cell": {"a": 10.217}, "sites": [["Tl", "16c", 0, 0, 0], ["Ru", "16d", 0.5, 0.5, 0.5], ["O", "8a", 0.125, 0.125, 0.125], ["O", "48f", 0.4244, 0.125, 0.125]], "relaxed_in": "r²SCAN", "starting_structure": "a calculated one from the Materials Project"}, "ground_state": {"method": "r²SCAN", "program": "dft", "energy_above_hull_meV_per_atom": 0, "magnetic_order": "antiferromagnetic", "kind_of_order_is_decided_in_this_method": false}, "notes_on_the_results": {"notes": ["In this calculation it is an insulator, with a gap of 0.12 eV. That is judged on a k-mesh, between whose points so narrow a gap may close.", "All of one atom's couplings add up to: Ru +39.9 meV. In such a sum each counts as positive where it favours this order. The model fades them out between 7 and 14 Å, and each sum is of the faded ones, though the chief couplings are given whole. Pairs that the crystal's symmetry relates have different couplings in this order, which no Heisenberg model on a rigid lattice would give. The couplings are therefore averaged for all but the magnons, and then add up to: Ru +38.1 meV. In the model, parallel spins lie 38 meV per spin above this order, with the structure held.", "This order isn't quite stable in the model, but cooling it in UppASD finds nothing that is lower by a thousandth of its energy.", "Couplings that oppose this order cancel 52% of those that favour it. The Monte Carlo's figure is sensitive to errors in that share.", "The magnons are from linear spin-wave theory without anisotropy, and a softer mode lies below the long waves, so no speed is given for them.", "The remaining notes are on the crystal's structure and ground state.", "The magnetic order is undecided, since the states that were compared may fill their orbitals differently.", "In its magnetic order, a distortion shifts atoms by up to 0.03 Å, which is averaged out in the structure that is given.", "Without a U, the gap in r²SCAN of a compound with moments on an open d shell can be several times too narrow."]}, "run_times": {"this_property": ["r²SCAN single point (22 atoms, 75 k-points, spin-polarised, light settings): 17 s on 4 vCPUs (AMD EPYC).", "r²SCAN single point with exchange couplings (22 atoms, 5×5×5 k-mesh, spin-polarised): 7.3 min on 16 vCPUs (AMD EPYC).", "UppASD, classical Heisenberg Monte Carlo temperature scan with the model's ground state and spin waves (4 spins and 356 couplings per cell, supercells of some thousands of spins): 23 s on 16 vCPUs (AMD EPYC).", "Together these used 2.1 vCPU-hours."]}}